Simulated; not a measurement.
{"formula": "Sr2HoMoO6", "space_group": "P2_1/c", "property": "dielectric response", "method": {"name": "r²SCAN+U (U = 2.7 eV on Mo) finite displacements for the vibrations and the Born charges, by forces and Berry phases, and HSE06 perturbation theory for the electronic permittivity, at 0 K, in its magnetic order", "program": "our DFT code", "known_error": "In our tests of this method on magnetic insulators in which HSE06 gave a value, most of them with a U, the electronic permittivity was typically 5% from the measured one (12 crystals, whose mean errors reached 10%), and the static one typically 7% (15, many measured at room temperature, whose mean errors reached 21%), but no tested crystal had 4f in the core or had a moment on a 4d or 5d metal."}, "notes": ["Perturbation theory here doesn't take r²SCAN with spin, so the electronic permittivity is HSE06's, on the same structure.", "The indices and the reflectance, at normal incidence, hold well below the gap and above the vibrations, and the polarisability is by Clausius and Mossotti's relation. A single permittivity is a mean over directions, and the single index and the reflectance follow from the mean electronic permittivity. The principal indices are listed lowest first, and the birefringence is their spread.", "Tensors have x along a and y in the plane of a and b, and a Born tensor is that of the atom at its site's listed position, with a row for each direction of the field. An element's sites are numbered in the structure's order.", "The listed frequencies are harmonic, at Γ and transverse, with each degenerate set given once. Stability away from Γ wasn't calculated.", "The remaining notes are on the crystal's structure and ground state.", "Ho is calculated as trivalent, with its 4f electrons held in the core, so their moment and levels are left out. Its PAW file is pslibrary's, regenerated with an added f projector that was set by agreement with VASP.", "The gap in r²SCAN+U may be too narrow, but a U on Mo or W can also open a gap in a crystal that is really a metal.", "r²SCAN+U can choose the wrong magnetic order, or give one to a crystal that really has none.", "A U can give moments to a compound with one d electron that really has none, as it does the metal SrVO₃, and VO₂, whose ions really pair."], "caution": "Some of these results are doubtful; see the notes after them.", "values": {"static_permittivity": 27.6, "electronic_permittivity": 4.51, "ionic_permittivity": 23.1, "refractive_index": 2.12, "principal_refractive_indices": [2.103, 2.121, 2.147], "birefringence": 0.044, "reflectance_below_the_gap": 0.129, "electronic_polarisability_Å3_per_formula_unit": 17.8, "static_permittivity_tensor": [[26.5, 0, -0.7], [0, 32.4, 0], [-0.7, 0, 24.0]], "electronic_permittivity_tensor": [[4.44, 0, -0.06], [0, 4.5, 0], [-0.06, 0, 4.59]], "born_charges_e": [{"site": "Sr", "mean": 2.5, "tensor": [[2.53, -0.06, -0.07], [-0.26, 2.52, 0.08], [0.02, 0.09, 2.45]]}, {"site": "Ho", "mean": 4.77, "tensor": [[4.64, -0.47, 0.44], [0.25, 4.86, 0], [-0.47, 0.06, 4.8]]}, {"site": "Mo", "mean": 6.5, "tensor": [[6.47, -0.82, -0.4], [-0.48, 6.86, 0.15], [-0.01, 0.03, 6.16]]}, {"site": "O1", "mean": -2.66, "tensor": [[-1.84, 0.05, -0.3], [-0.02, -1.72, 0.05], [-0.2, 0.1, -4.43]]}, {"site": "O2", "mean": -2.68, "tensor": [[-3.33, 1.33, 0.16], [1.25, -3.01, 0], [0.25, -0.01, -1.7]]}, {"site": "O3", "mean": -2.79, "tensor": [[-2.92, -1.46, 0.19], [-1.47, -3.65, 0.29], [0.17, 0.28, -1.8]]}], "infrared_active_frequencies_cm-1": [81, 86, 98, 110, 111, 121, 125, 139, 141, 165, 175, 191, 199, 205, 206, 242, 242, 247, 271, 274, 307, 314, 327, 342, 376, 387, 437, 508, 510, 512, 516, 530, 531], "permittivity_that_each_adds": [1.56, 0.78, 0.4, 0.01, 0.91, 0.09, 1.32, 0.62, 1.22, 2.6, 2.81, 2.16, 0.0, 0.61, 1.02, 0.19, 0.39, 0.02, 0.08, 0.34, 0.54, 0.92, 0.89, 1.16, 0.15, 0.06, 0.0, 0.62, 0.0, 0.11, 0.76, 0.67, 0.11], "other_optical_frequencies_cm-1": [98, 109, 110, 129, 139, 144, 151, 163, 169, 228, 254, 275, 294, 329, 360, 382, 400, 421, 545, 558, 585, 693, 761, 787], "highest_polar_longitudinal_frequency_cm-1": 731}, "structure": {"cell": {"a": 5.764, "b": 5.803, "c": 10.098, "beta": 125.07}, "sites": [["Sr", "4e", 0.2524, 0.0351, 0.7476], ["Ho", "2a", 0, 0, 0], ["Mo", "2d", 0.5, 0, 0.5], ["O", "4e", 0.1906, 0.0194, 0.262], ["O", "4e", 0.2578, 0.6962, 0.0379], ["O", "4e", 0.3502, 0.2297, 0.0373]], "relaxed_in": "r²SCAN+U (U = 2.7 eV on Mo)", "starting_structure": "a calculated one from the Open Quantum Materials Database"}, "ground_state": {"method": "r²SCAN+U", "program": "our DFT code", "energy_above_hull_meV_per_atom": 0, "magnetic_order_without_4f_moments": "ferromagnetic"}, "notes_on_the_results": {"notes": ["Of the 23.1 that the ions add to the mean permittivity, 2.81 comes from the vibration at 175 cm⁻¹ (kinetic energy 45% O and 37% Ho), 2.60 from that at 165 cm⁻¹ (41% O, 29% Ho, 15% Mo and 15% Sr) and 2.16 from that at 191 cm⁻¹ (48% Ho and 44% O). The lowest vibration that adds 0.1 or more is at 81 cm⁻¹ (46% Ho, 40% Sr and 12% O), and adds 1.56. The polar vibrations' mean frequency, weighted by what each adds and taken over inverse squares, is 153 cm⁻¹.", "The lowest optical vibration's kinetic energy is 46% Ho, 40% Sr and 12% O, and the highest one's 100% O.", "Where the gap without exact exchange is narrow or closed, as it is here, HSE06's electronic permittivity can be far off.", "The structure's symmetry forbids piezoelectricity.", "For comparison, the crystal was relaxed again and calculated wholly in PBEsol, with a U of 4.38 eV on Mo. Its volume there is 1.5% smaller. Its gap on the k-mesh is then 1.01 eV. That gives a mean electronic permittivity of 5.30 and a static one of 28.8, with the lowest vibration at 79 cm⁻¹. That relaxation, and any run in PBEsol with phonons or Berry phases, count in this record's times, but not in its values."]}, "run_times": {"this_property": ["Our DFT code, r²SCAN+U finite-difference Γ-point phonons with their ground state (20 atoms, 90 k-points, spin-polarised): 33 min on 16 vCPUs (Intel Xeon).", "Our DFT code, r²SCAN+U single point with Berry-phase polarisation, 31 runs (20 atoms, 245 k-points, spin-polarised): 42 s to 3.0 min each on 16 vCPUs, summing to 52 min.", "Our DFT code, HSE06 single point (20 atoms, 36 k-points, spin-polarised): 4.4 min on 16 vCPUs (AMD EPYC).", "Our DFT code, HSE06 DFPT permittivity and Born charges with their ground state (20 atoms, 36 k-points, 144-point k-mesh for the field's response in a reduced basis, 2×2×2 k-mesh for the exact exchange in that response, spin-polarised): 2.6 h on 32 vCPUs (Intel Xeon).", "Our DFT code, PBEsol+U single point, 4 runs (20 atoms, spin-polarised): from 11 s (24 k-points, light settings) to 26 s (36 k-points) on 4 vCPUs (AMD EPYC), summing to 75 s.", "Our DFT code, PBEsol+U single point (20 atoms, 150 k-points, spin-polarised): 25 s on 16 vCPUs (AMD EPYC).", "Our DFT code, PBEsol+U search for the lowest filling of the orbitals, 2 runs (20 atoms, 8 k-points, spin-polarised, light settings): 10 s to 2.1 min each on 4 vCPUs (AMD EPYC).", "Our DFT code, PBEsol+U relaxation (20 atoms, 36 k-points, spin-polarised, 8 steps): 66 s on 16 vCPUs (AMD EPYC).", "Our DFT code, PBEsol+U single point with band energies, 3 runs (20 atoms, 150 k-points, spin-polarised): from 24 s (bands at 20 k-points) to 38 s (bands at 98 k-points) on 16 vCPUs (AMD EPYC), summing to 92 s.", "Our DFT code, PBEsol+U DFPT Γ-point phonons, permittivity and Born charges with their ground state (20 atoms, 90 k-points, 360-point k-mesh for the field's response in a reduced basis, spin-polarised): 38 min on 16 vCPUs (Intel Xeon).", "Together these used 118 vCPU-hours."]}}